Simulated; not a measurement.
{"formula": "Rb2LiAuH4", "space_group": "Fddd", "property": "refractive index and optical absorption", "method": {"name": "r²SCAN by independent particles, moved to HSE06's gap, without excitons, local fields, phonons or spin–orbit coupling", "program": "dft", "known_error": "In our tests on 54 crystals with direct gaps over 1.2 eV, it missed the refractive index measured below the gap by 3% on average, while Abbe numbers were about a quarter too high, and absorption near the edge was often only half the measured."}, "notes": ["If p, d or f levels of Au form a band edge, spin–orbit coupling mixes them, which can brighten a weak or forbidden transition, though not one that parity forbids, and can shrink the spread between polarisations.", "The onsets share the error of HSE06's gap. In our tests on 150 semiconductors to which it gave 1 to 4 eV, HSE06 missed the measured gap by 0.3 eV on average, and was up to about 1 eV too narrow in ionic ones.", "Coordinates of k are in the reciprocal axes of the conventional cell.", "The remaining notes are on the crystal's structure and ground state.", "The gap in r²SCAN is typically 20 to 30% too narrow, by our tests."], "values": {"refractive_index_at_long_wavelengths": 1.91, "electronic_permittivity": 3.64, "refractive_index_at_589_nm": 2.02, "refractive_index_at_589_nm_by_polarisation": {"along a": 2.13, "along b": 1.98, "along c": 1.93}, "birefringence_at_long_wavelengths": 0.143, "birefringence_at_589_nm": 0.2, "abbe_number": 11, "onset_of_direct_absorption_at_1_per_μm_eV": 3.27, "onset_above_band_gap_eV": 0.33, "onset_of_direct_absorption_at_10_per_μm_eV": 3.85, "direct_absorption_at_589_nm_per_μm": 0, "efficiency_of_an_ideal_solar_cell_0.5_μm_thick_by_direct_absorption_percent": 2.2}, "structure": {"origin_choice": 2, "cell": {"a": 4.93, "b": 11.876, "c": 21.165}, "sites": [["Rb", "16g", 0.125, 0.125, 0.2966], ["Li", "8a", 0.125, 0.125, 0.125], ["Au", "8b", 0.125, 0.125, 0.625], ["H", "32h", 0.1034, 0.2889, 0.8312]], "relaxed_in": "r²SCAN", "starting_structure": "a calculated one from the Alexandria database"}, "ground_state": {"method": "r²SCAN", "program": "dft", "energy_above_hull_meV_per_atom": 45, "magnetic_order": "none"}, "notes_on_the_results": {"notes": ["Every transition is moved up by 0.39 eV, which makes the least direct gap 2.95 eV, as in HSE06. That is also its band gap.", "The transition across r²SCAN's least direct gap, at a point near k = (0.49, 0.01, 0), is forbidden or nearly so: its Kane energy 2|p|²/m is under 0.01 eV. The first transition at that point whose mean Kane energy is 1 eV or more lies 0.33 eV higher.", "Direct absorption that is under 1 per μm, but can still matter in a thick piece, begins at the least direct gap of 2.95 eV.", "Some polarisation reaches 1 per μm at 3.25 eV, and at 3.71 eV all of them do, a spread of 0.46 eV. By axis, it is first reached at 3.25 eV along a, 3.71 eV along b and 3.64 eV along c.", "Up to 10 eV, the mean ε₂, smoothed by 0.1 eV, has peaks of 5.4 at 4.3 eV, 5.8 at 5.0 eV, 3.6 at 6.3 eV and 2.0 at 9.4 eV.", "Sunlight (AM1.5G) offers 2.2 mA/cm² above the band gap of 2.95 eV, of which a film 500 nm thick on a mirror, with no reflection at its front, absorbs 0.9. With only the radiative loss of a perfect absorber with that gap, a film's efficiency would be 2.2%."]}, "run_times": {"this_property": ["HSE06 single point with band energies (16 atoms, 40 k-points, bands at 1 k-point): 11 s on 16 vCPUs (Intel Xeon).", "r²SCAN single point with independent-particle optics (16 atoms, 81 k-points, 105 bands, k·p interpolation between the k-points): 70 s on 4 vCPUs (Intel Xeon).", "r²SCAN single point with independent-particle optics (16 atoms, 81 k-points, 1 k-point for the optics, 29 empty bands): 22 s on 4 vCPUs (Intel Xeon).", "Together these used 9.1 vCPU-minutes."]}}